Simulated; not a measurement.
{"reaction": "SeH(OtBu) → SeH + OtBu", "what": "Loss of OtBu from (tert-butoxo)hydridoselenium as a radical, in the gas", "ligands": {"OtBu": "tert-butoxo"}, "about": "Each species is calculated as one uncharged molecule in vacuum, in its lowest form found, whatever its form in a real solid, liquid or vapour. Molecules are chosen to fill series, and some have never been made.", "series": ["Loss of OtBu from MH(OtBu) as a radical, in the gas", "Loss of X from SeHX as a radical, in the gas", "Loss of OtBu from Se(OtBu)Z as a radical, in the gas"], "method": {"program": "The DFT code, in Gaussian basis sets, with all electrons and scalar relativity (X2C).", "structures": "Shapes, conformers and spins were searched with the learned potential OrbMol-v2. The lowest few of each spin were then relaxed in PBE0-D3(BJ), which also gave the harmonic vibrations. That used x2c-TZVPPall on C and H, and the energies' basis on other atoms.", "energies": "Single points on those structures, each with a search for lower electronic states, in x2c-TZVPPall (quadruple zeta from K on) with added diffuse functions, and with no counterpoise correction. Open shells are unrestricted, and so is a singlet where that lowers it. Each species has the spin that is lowest in ωB97M-V, which is the main method. ωB97M(2) is a double hybrid.", "CCSD(T)": "On restricted Hartree–Fock orbitals, in x2c-TZVPPall, plus MP2's change on going to x2c-QZVPPall with added diffuse functions. Hf to Hg instead have cc-pwCVTZ-PP and cc-pwCVQZ-PP, with core potentials. The valence is correlated, with any shells just under it, and the rest is frozen. It isn't extrapolated to a complete basis.", "thermal_terms": "An ideal gas at 1 bar, of rigid rotors with PBE0-D3(BJ)'s unscaled harmonic vibrations. The entropy of modes under about 100 cm⁻¹ is damped by Grimme's formula. Only one conformer counts, so entropies and free energies of floppy molecules are rough. All the methods share these terms, and the spin–orbit shift.", "charges_and_bond_orders": "Intrinsic charges and spin populations come from the DFT code's own form of intrinsic atomic orbitals, and bond orders are Wiberg–Mayer indices in similar orbitals.", "spin_orbit_coupling": "Only degenerate radicals' first-order lowering is counted, from their PBE0 orbitals, or for a free atom from the DFT code's built-in PBE atom."}, "check_against_measurements": "This reaction counts as unchecked, as the check had too few cases like it. On 36 measured main-group bond enthalpies (nearly all to H, halogens or alkyls, and none of them to Ga or In), ωB97M-V is off by a mean of 10 kJ/mol (3.1%), and passes the marks that were set beforehand.", "check_of_the_search": "Of 139 random reactions that were searched again, with 2.5 times the effort and other random starts, 0 of 263 species and 2 of 32 saddles came out over 4 kJ/mol lower. The largest fall in a barrier was 41 kJ/mol (13%). The reaction enthalpies moved by a mean of 0.1 kJ/mol (0.04%). That leaves out 1 whose repeat hadn't ended.", "products_less_reactants": {"enthalpy_at_298_K_kJ_per_mol": {"ωB97M-V": 212.5, "PBE0-D3(BJ)": 208.3, "r²SCAN-D4": 202.2, "ωB97M(2)": 225.2, "CCSD(T)": 221.4}, "agreement": "The 5 values agree on its sign. They span 23 kJ/mol, or 11% of ωB97M-V's.", "its_parts_kJ_per_mol": {"ωB97M-V electronic energy": 233.7, "spin–orbit shift": -11.3, "PBE0-D3(BJ) zero-point energy": -14.3, "heating to 298 K": 4.4}, "PBE0-D3(BJ)_entropy_at_298_K_J_per_mol_K": 151, "ωB97M-V_Gibbs_energy_at_1_bar_kJ_per_mol": {"298 K": 168, "500 K": 137, "700 K": 106}, "D3(BJ)_dispersion's_part_of_PBE0's_value_kJ_per_mol": 10.6}, "the_broken_bond_in_PBE0-D3(BJ)": {"ligand": "OtBu", "distances_Å": {"Se–O": 1.793}, "bond_order": 0.89, "relaxed_force_constant_N_per_m": 339, "ligand's_intrinsic_charge_e": -0.32, "ligand's_Bader_charge_e": -0.46, "electronic_energy_to_part_the_unrelaxed_fragments_kJ_per_mol": 237, "their_relaxation_afterwards_kJ_per_mol": {"the rest": 0, "the ligand": -7}}, "ceilings_on_the_rate": {"method": "A rough ceiling, as no path was searched: the equilibrium constant, times the rate at which the two products would rejoin if every collision of hard spheres 5 Å across did so, and at most kT/h. A barrier to rejoining, a change of spin or the need to line up makes the real rate lower, perhaps by powers of ten. It's the forward rate alone, in the high-pressure limit, so a small molecule at a reactor's pressure can be far slower, and a surface far faster. The rates aren't checked against measurements, and an error of 10 kJ/mol changes one 8-fold at 300 °C. The methods share their entropies, whose error can be tenfold too, and isn't in the spread.", "200 °C": {"log10_of_the_rate_per_s": {"ωB97M-V": -5.7, "PBE0-D3(BJ)": -5.3, "r²SCAN-D4": -4.6, "ωB97M(2)": -7.1, "CCSD(T)": -6.7}, "spread_across_methods_in_powers_of_ten": 2.5, "in_ωB97M-V": {"set_by": "the products' parting", "ΔH_kJ_per_mol": 212, "log10_of_the_prefactor_of_exp(−ΔH/RT)_per_s": 17.7}}, "300 °C": {"log10_of_the_rate_per_s": {"ωB97M-V": -1.7, "PBE0-D3(BJ)": -1.3, "r²SCAN-D4": -0.7, "ωB97M(2)": -2.8, "CCSD(T)": -2.5}, "spread_across_methods_in_powers_of_ten": 2.1, "in_ωB97M-V": {"set_by": "the products' parting", "ΔH_kJ_per_mol": 212, "log10_of_the_prefactor_of_exp(−ΔH/RT)_per_s": 17.7}}, "400 °C": {"log10_of_the_rate_per_s": {"ωB97M-V": 1.2, "PBE0-D3(BJ)": 1.5, "r²SCAN-D4": 2.0, "ωB97M(2)": 0.2, "CCSD(T)": 0.5}, "spread_across_methods_in_powers_of_ten": 1.8, "in_ωB97M-V": {"set_by": "the products' parting", "ΔH_kJ_per_mol": 212, "log10_of_the_prefactor_of_exp(−ΔH/RT)_per_s": 17.6}}}, "species": [{"species": "SeH(OtBu)", "name": "(tert-butoxo)hydridoselenium", "formula": "C4H10OSe", "spin": "singlet", "starts_relaxed": {"by the learned potential": 32, "by DFT, until clearly higher": 1}, "in_PBE0-D3(BJ)": {"bonds_to_the_centre": [{"ligand": "H", "count": 1, "distances_Å": {"Se–H": 1.476}, "bond_order": 0.96, "relaxed_force_constant_N_per_m": 325, "ligand's_intrinsic_charge_e": 0.06}, {"ligand": "OtBu", "count": 1, "distances_Å": {"Se–O": 1.793}, "bond_order": 0.89, "relaxed_force_constant_N_per_m": 339, "ligand's_intrinsic_charge_e": -0.32}], "angles_degrees": {"H–Se–O": [97]}, "centre's_charge_e": {"intrinsic": 0.26, "Bader": 0.58}, "dipole_moment_D": 1.58, "highest_filled_level_eV": -6.59, "orbital_gap_eV": 5.62, "zero_point_energy_kJ_per_mol": 350.0, "entropy_at_298_K_J_per_mol_K": 377, "strongest_harmonic_infrared_bands_[cm⁻¹,km/mol]": [[912, 32], [1209, 89], [1390, 54], [3132, 38], [3141, 60]], "atoms_Å": "Se 0.000 0.000 0.000; H -0.002 0.742 1.276; C -3.907 0.529 -0.876; C -2.782 -0.223 -0.186; C -2.961 -0.197 1.320; C -2.687 -1.646 -0.708; O -1.612 0.537 -0.572; H -4.864 0.047 -0.671; H -3.951 1.559 -0.519; H -3.747 0.544 -1.955; H -2.995 0.831 1.683; H -3.892 -0.693 1.599; H -2.142 -0.719 1.819; H -1.850 -2.173 -0.246; H -2.548 -1.645 -1.790; H -3.600 -2.196 -0.476"}}, {"species": "SeH", "name": "selenium monohydride", "formula": "HSe", "spin": "doublet", "⟨S²⟩_in_ωB97M-V": 0.753, "starts_relaxed": {"by the learned potential": 8, "by DFT, until clearly higher": 1}, "in_PBE0-D3(BJ)": {"bonds_to_the_centre": [{"ligand": "H", "count": 1, "distances_Å": {"Se–H": 1.468}, "bond_order": 0.99, "relaxed_force_constant_N_per_m": 346, "ligand's_intrinsic_charge_e": 0.09}], "centre's_charge_e": {"intrinsic": -0.09, "Bader": 0.09}, "centre's_intrinsic_spin_population": 1.02, "dipole_moment_D": 0.48, "highest_filled_level_eV": -6.99, "orbital_gap_eV": 2.6, "zero_point_energy_kJ_per_mol": 14.5, "entropy_at_298_K_J_per_mol_K": 205, "strongest_harmonic_infrared_bands_[cm⁻¹,km/mol]": [[2429, 10]], "atoms_Å": "Se 0.000 0.000 0.000; H -0.220 0.365 1.405"}}, {"species": "OtBu", "name": "tert-butoxyl radical", "formula": "C4H9O", "smiles": "CC(C)(C)[O]", "spin": "doublet", "⟨S²⟩_in_ωB97M-V": 0.754}], "run_times": ["search over shapes, conformers and spins, with the learned potential OrbMol-v2, 3 runs (2 to 16 atoms): 12 to 75 s each on 4 vCPUs (AMD EPYC, Intel Xeon).", "PBE0-D3(BJ) relaxations and vibrations, in the DFT code (16 atoms): 110 s on 8 vCPUs (AMD EPYC).", "single points in four functionals, with PBE0's charges and bond orders, in the DFT code (16 atoms): 88 s on 8 vCPUs (AMD EPYC).", "PBE0-D3(BJ) relaxations and vibrations, in the DFT code, 2 runs (2 to 14 atoms): 8 to 50 s each on 4 vCPUs (AMD EPYC).", "single points in four functionals, with PBE0's charges and bond orders, in the DFT code, 2 runs (2 to 14 atoms): 10 to 85 s each on 4 vCPUs (AMD EPYC).", "CCSD(T) in a triple-zeta basis, and MP2 in a quadruple-zeta one, in the DFT code, 2 runs (14 to 16 atoms): 140 to 158 s each on 16 vCPUs (AMD EPYC).", "CCSD(T) in a triple-zeta basis, and MP2 in a quadruple-zeta one, in the DFT code (2 atoms): 4 s on 4 vCPUs (AMD EPYC).", "PBE0-D3(BJ) single points of the two unrelaxed fragments, in the DFT code (14 atoms): 11 s on 4 vCPUs (AMD EPYC)."]}